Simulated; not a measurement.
{"formula": "TiAu", "space_group": "P4/mmm", "property": "surface energy and work function", "of": {"face": "(0 0 1)", "termination": "half a plane of Au, with Ti at 1.97 Å beneath it as cut"}, "method": {"name": "r²SCAN on a slab", "program": "dft", "known_error": "In our r²SCAN tests on four faces of Fe and Ni, work functions were 0.25 to 1.0 eV too low, and Fe's mean surface energy matched measurement; other magnets' are untested."}, "notes": ["The slab was started in the crystal's magnetic order, and no other was tried at the face.", "The surface stress is rough: in our test on one face of a metal, it went from 0.8 to 1.9 N/m with the mesh and the thickness.", "The moments are sizes, for each element's outermost atoms, however deep those lie. Each is within a sphere whose radius is about 0.4 of its atom's shortest bond, so a change in that bond at the face changes the value by that alone.", "The cut leaves half of one plane on each side, and a face that ends in a whole plane can have very different values.", "The cut breaks 46.6 Ti–Au (2.86 Å) and 11.6 Au–Au (2.93 Å) bonds per nm², for the two new faces together.", "The slab is bare and stoichiometric. A learned potential (PET-OMat) chose its cut and starting positions, from which r²SCAN relaxed it. A reconstruction may have been missed, and no other thickness was tried.", "The values leave out spin–orbit coupling.", "The remaining notes are on the crystal's structure and ground state.", "r²SCAN can give a metal moments that are too large, or that the real one lacks, and can choose the wrong order."], "caution": "The crystal's structure or ground state is in some doubt; see the notes after the results.", "values": {"surface_energy_J_per_m2": 1.87, "work_function_eV": 4.32, "tensile_surface_stress_averaged_over_directions_N_per_m": 1.2, "outer_atoms_move_out_from_slab_middle_A": {"Au": -0.21}, "moment_within_spheres_of_topmost_atoms_μB": {"Ti": 0.92}, "their_moment_within_spheres_in_the_crystal_μB": {"Ti": 0.8}}, "structure": {"cell": {"a": 2.93, "c": 3.938}, "sites": [["Ti", "1a", 0, 0, 0], ["Au", "1d", 0.5, 0.5, 0.5]], "relaxed_in": "r²SCAN", "starting_structure": "a calculated one from the Materials Project", "slab": {"atoms": 16, "thickness_A": 15.8, "surface_cell": {"a": 2.93, "b": 5.86, "gamma": 90.0}}}, "ground_state": {"method": "r²SCAN", "program": "dft", "energy_above_hull_meV_per_atom": 47, "magnetic_order": "antiferromagnetic"}, "notes_on_the_results": {"notes": ["Another cut of this face gives 1.83 J/m², as the mean of its two sides.", "The remaining notes are on the crystal's structure and ground state.", "The crystal's relaxation began in space group Pm-3m with 2 atoms in the primitive cell, and didn't keep that symmetry.", "The crystal lies 47 meV per atom above another structure of this formula, one from the Materials Project in space group Pmma.", "Against the structure on which the magnetic orders were first compared, the lowest one's relaxation strains the crystal by up to 19.0%."]}, "run_times": {"this_property": ["The learned potential PET-OMat, first guess at the structure, which DFT may not use (4 atoms): 7 s on 4 vCPUs (Intel Xeon).", "The learned potential PET-OMat, screening and relaxations of candidate slabs, 3 runs (at most 96 atoms): from 20 s (1 face) to 91 s (12 faces) on 16 vCPUs (AMD EPYC), summing to 2.5 min.", "r²SCAN relaxation in a fixed cell, 5 runs (spin-polarised, cell with vacuum): from 16 s (8 atoms, 169 k-points, 4 steps) to 51 s (20 atoms, 52 k-points, 4 steps) on 16 vCPUs (AMD EPYC), summing to 3.3 min.", "r²SCAN single point, 5 runs (spin-polarised): from 22 s (8 atoms, 1,710 k-points) to 65 s (20 atoms, 114 k-points, cell with vacuum) on 16 vCPUs (AMD EPYC), summing to 4.1 min.", "r²SCAN single point, 4 runs (spin-polarised): from 12 s (4 atoms, 3,249 k-points) to 35 s (4 atoms, 3,192 k-points) on 4 vCPUs (AMD EPYC), summing to 90 s.", "Together these used 2.7 vCPU-hours.", "These runs were for 5 cuts of its faces together."]}}